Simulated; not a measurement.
{"material": "amorphous SiO₂/largely crystalline HfO₂ with an oxide layer of 50% W and 50% Yb, at 10.9×10¹⁴ cations/cm²", "family": "thinner and thicker dipole layers between amorphous silica and largely crystalline hafnia", "design": {"dopant": "Yb", "codopant": "W", "share": 50, "cations": 12}, "added_cations_1e14_per_cm2": {"W": 5.44, "Yb": 5.44}, "method": "Learned potentials made this structure. NEP89 quenched the two films, and PET-MAD relaxed them, and then, with every mass set to 25 u, melted the middle of the stack at 5000 K, held it at 3200 K for 4.5 ps, cooled it to 1400 K in 9 ps and then to 100 K, and relaxed it. r²SCAN in VASP at 420 eV (PAW, Γ point, dipole correction) then relaxed it for up to 12 steps, towards 0.12 eV/Å. Atoms tagged 0 stayed where the potentials put them, and those tagged 2 moved as one body. A threshold shift is the vacuum step of a blank, which is the same stack with a layer of HfO₂, less this stack's. The learned potential is poor for open 4f shells, so it melted Lu in place of Yb, and only the DFT relaxation tells the two apart. There Yb is trivalent, with its 4f electrons held in the core, so their levels are left out of the gap. Our DFT code has no PAW file of Eu, Gd or Yb with 4f in the core, so VASP calculated these cells. The undoped ones are our DFT code's. The blank's layer has as many cations as this one. What HSE06 adds to the blank is taken from a blank with eight. No cell was tested for whether bonds still join the silica to the hafnia.", "check_against_measurements": "At this dose the method failed its check. With La, Al and Y, mean shifts from the blank were 0.37 V off, where predicting no shift gives 0.29, though the three came out in the measured order. From the stack with no layer, which wasn't the check's zero, they were 0.20 V off. The measured values were interpolated or scaled from other doses, and the other elements and quantities are unchecked at this one. No measured shift was compared for W. No measured shift was compared for Yb.", "limits": "There is no silicon channel, gate metal or fixed charge, and the layer was put at the interface by hand. The potentials have no explicit long-range electrostatics. PET-MAD's energies favour large dipoles more than r²SCAN's do, so it probably exaggerates differences between layers. The slab's free faces can set its gap. The melt's height is fixed by an assumed volume for each oxide, which the added thickness mostly repeats.", "note": "This is one small glass. Its step scatters from glass to glass by 0.6 to 1.2 V, depending on the layer, so only the mean of many is a prediction. A state's shares are of its weight inside VASP's PAW spheres, and another division would give other shares.", "zero_of_the_shifts": "The blank only adds HfO₂ to HfO₂, which should shift nothing, yet its vacuum step lies 0.41 ± 0.05 V from that of the stack with no layer, for an unknown cause. So the zero of these shifts is unsure by about that much, and those from the blank were mostly more negative than the measured ones. This layer's mean shift is negative from the blank and positive from the stack with no layer, so the calculation doesn't show which way it moves a threshold.", "threshold_shift_of_all_cells_V": {"mean": -0.281, "standard_error": 0.092, "cells": 128, "mean_from_the_stack_with_no_layer": 0.129}, "r2SCAN": {"vacuum_step_hafnia_less_silica_eV": -1.2, "slab_gap_eV": 2.687, "highest_filled_state_shares": {"O": 0.98, "Si": 0.01, "Hf": 0.0, "W": 0.0, "Yb": 0.01}, "lowest_empty_state_shares": {"O": 0.19, "Si": 0.01, "Hf": 0.03, "W": 0.73, "Yb": 0.04}, "threshold_shift_V": 0.188, "largest_force_left_eV_per_angstrom": 0.208, "dopants": {"W": {"effective_coordination_number": 4.27, "oxygen_bond_angstrom": 1.822, "share_of_its_oxygens_on_Si": 0.19, "share_of_its_oxygens_on_Hf": 0.26}, "Yb": {"effective_coordination_number": 5.13, "oxygen_bond_angstrom": 2.195, "share_of_its_oxygens_on_Si": 0.44, "share_of_its_oxygens_on_Hf": 0.16}}, "Si_O_Si_bridges": 41, "oxygens_on_one_Si": 14, "O_O_bonds": 0}, "structure_from_the_learned_potentials": {"cell_angstrom": [10.5, 10.5, 32.0], "elements": "O O Si O O O O O O Si Si O Si Si Si O O O Si O O O Si O O O Si Si O O Si O O O Si O Si O O Si O O O O O Si O Si O Si Si O O Si Si Si O O O O O Si O O O O Si Si O O O O Hf O O Hf Hf O O Hf O O O Hf O O O O O O O O O Hf O O O Hf Hf O O Hf O Hf O O Hf O Hf O Hf O O O Hf O Hf Hf O O O O O Hf Hf O Hf Hf Hf Hf O O O O O O Hf O O O O Hf O O O W O O O Yb Yb Yb O O O W O O O O O O O O W O O O O Yb Yb O O O O O Yb O W O O W W", "tags": "011110111000001011111011111000010110111000100010011000110110111011010101211221211111222112112222112221111222212121111222221121121111112211222222111111111111111111111111111111111111111", "positions_angstrom": [[4.499, 5.243, 8.249], [1.894, 2.654, 10.008], [6.329, 4.5, 11.376], [0.366, 5.555, 13.55], [6.943, 10.056, 12.232], [5.368, 9.921, 8.079], [7.228, 3.491, 10.464], [6.507, 0.616, 10.056], [1.466, 3.254, 18.785], [0.792, 3.009, 8.899], [7.914, 2.068, 6.625], [8.447, 5.785, 8.758], [2.76, 0.124, 5.885], [0.438, 2.083, 6.114], [7.673, 6.565, 9.996], [2.792, 8.955, 5.471], [3.016, 3.659, 12.177], [8.838, 7.571, 10.392], [3.525, 6.319, 15.244], [10.099, 8.267, 12.703], [0.968, 8.328, 10.45], [0.823, 3.657, 5.73], [3.008, 9.08, 13.736], [4.069, 1.507, 11.123], [7.439, 4.614, 16.877], [8.544, 1.67, 11.559], [2.696, 2.268, 11.374], [3.788, 9.513, 8.272], [1.086, 4.467, 8.18], [6.609, 2.054, 5.62], [2.963, 7.455, 6.302], [6.122, 7.011, 9.497], [4.731, 3.863, 5.995], [5.738, 3.96, 12.783], [4.71, 6.12, 9.606], [4.02, 1.155, 5.466], [4.174, 3.865, 13.279], [4.853, 6.675, 16.038], [4.324, 9.958, 13.834], [8.201, 5.135, 7.301], [9.337, 1.757, 5.872], [6.716, 5.608, 6.732], [4.17, 2.453, 14.138], [8.079, 3.522, 7.329], [2.84, 0.066, 7.504], [6.01, 0.874, 8.494], [4.96, 4.93, 10.652], [5.057, 2.26, 6.152], [9.622, 5.495, 6.531], [7.855, 0.261, 11.144], [8.782, 3.07, 10.806], [3.342, 8.028, 7.779], [1.396, 0.926, 5.424], [5.08, 5.308, 6.72], [2.575, 8.254, 10.624], [9.916, 4.312, 13.322], [7.493, 1.018, 7.816], [1.75, 1.316, 12.338], [7.291, 5.811, 11.397], [1.676, 6.366, 6.319], [3.386, 6.911, 10.17], [8.746, 4.604, 15.857], [9.794, 2.98, 9.556], [4.261, 6.503, 5.921], [3.432, 9.474, 9.86], [2.912, 8.502, 16.857], [0.707, 5.04, 6.668], [9.919, 8.526, 11.144], [0.707, 1.94, 7.696], [8.532, 4.379, 14.259], [5.08, 1.998, 7.765], [9.219, 9.955, 10.716], [9.094, 4.727, 25.037], [5.555, 10.28, 22.844], [0.303, 2.565, 20.808], [3.842, 2.14, 26.142], [7.342, 2.141, 26.144], [0.324, 8.042, 21.101], [5.591, 6.089, 26.517], [2.137, 8.965, 21.286], [2.078, 10.312, 22.858], [5.626, 7.552, 22.664], [7.321, 10.308, 20.916], [8.966, 8.932, 21.162], [0.338, 8.864, 24.761], [9.095, 3.285, 26.566], [3.842, 8.863, 24.758], [0.695, 0.19, 20.641], [5.417, 8.558, 18.982], [3.846, 6.141, 24.558], [2.072, 2.326, 22.598], [3.777, 5.127, 14.181], [7.336, 8.862, 24.759], [9.087, 9.976, 25.044], [7.34, 6.143, 24.558], [9.088, 0.841, 26.516], [2.096, 5.001, 22.904], [0.325, 6.484, 22.487], [5.59, 9.979, 25.047], [7.346, 3.613, 24.75], [2.091, 3.282, 26.56], [0.342, 1.197, 22.451], [3.804, 2.632, 20.816], [5.49, 3.896, 21.124], [9.138, 5.021, 22.925], [0.342, 6.144, 24.557], [5.595, 4.729, 25.035], [5.591, 0.844, 26.523], [0.339, 7.386, 26.147], [9.202, 10.269, 22.786], [3.84, 7.387, 26.147], [3.602, 6.307, 18.605], [9.086, 8.531, 26.571], [5.532, 4.999, 22.88], [9.1, 3.926, 21.192], [10.035, 1.186, 18.074], [7.323, 6.446, 22.494], [0.34, 2.14, 26.14], [2.09, 6.087, 26.513], [3.844, 3.611, 24.748], [2.09, 0.84, 26.514], [0.338, 0.892, 24.557], [9.038, 4.06, 19.027], [7.294, 1.095, 22.418], [7.337, 7.387, 26.148], [7.23, 2.733, 20.33], [2.116, 3.858, 21.214], [2.09, 9.974, 25.042], [5.605, 8.92, 21.052], [3.844, 6.442, 22.495], [2.086, 7.534, 22.79], [0.352, 5.085, 21.001], [1.778, 1.753, 15.487], [9.033, 7.546, 22.717], [3.848, 0.892, 24.559], [2.09, 8.53, 26.569], [3.877, 1.174, 22.318], [3.777, 5.104, 20.964], [7.338, 0.893, 24.56], [0.342, 3.612, 24.746], [5.587, 8.534, 26.576], [2.094, 4.726, 25.035], [9.091, 6.089, 26.515], [5.593, 3.287, 26.562], [2.259, 0.738, 18.492], [7.361, 3.558, 18.546], [5.855, 4.54, 19.018], [2.168, 8.624, 19.23], [0.194, 2.914, 13.698], [3.903, 9.873, 18.252], [0.375, 7.416, 14.435], [5.7, 6.593, 17.923], [7.357, 7.76, 20.842], [5.675, 2.309, 22.458], [3.896, 10.354, 20.751], [0.942, 1.229, 14.075], [9.863, 0.564, 14.59], [9.33, 9.019, 19.101], [1.621, 9.815, 14.119], [9.437, 4.151, 11.794], [7.23, 1.999, 17.77], [7.922, 9.901, 16.78], [3.073, 8.685, 12.111], [0.728, 6.362, 18.338], [5.116, 1.943, 15.651], [4.623, 0.561, 16.661], [7.364, 5.046, 21.092], [7.742, 7.2, 17.533], [3.82, 7.858, 21.055], [8.677, 1.336, 16.167], [0.747, 4.591, 17.17], [8.979, 2.302, 22.456], [6.818, 1.794, 15.17], [10.252, 8.405, 16.343], [2.252, 5.93, 16.251], [2.787, 7.558, 14.37], [4.91, 10.258, 11.789], [9.61, 3.3, 16.396], [0.856, 1.534, 19.152], [9.786, 5.809, 16.065], [4.948, 3.335, 16.632], [8.856, 8.567, 17.446], [2.264, 7.261, 18.019]]}, "structure_after_r2SCAN": {"cell_angstrom": [10.5, 10.5, 32.0], "elements": "O O Si O O O O O O Si Si O Si Si Si O O O Si O O O Si O O O Si Si O O Si O O O Si O Si O O Si O O O O O Si O Si O Si Si O O Si Si Si O O O O O Si O O O O Si Si O O O O Hf O O Hf Hf O O Hf O O O Hf O O O O O O O O O Hf O O O Hf Hf O O Hf O Hf O O Hf O Hf O Hf O O O Hf O Hf Hf O O O O O Hf Hf O Hf Hf Hf Hf O O O O O O Hf O O O O Hf O O O W O O O Yb Yb Yb O O O W O O O O O O O O W O O O O Yb Yb O O O O O Yb O W O O W W", "tags": "011110111000001011111011111000010110111000100010011000110110111011010101211221211111222112112222112221111222212121111222221121121111112211222222111111111111111111111111111111111111111", "positions_angstrom": [[4.499, 5.243, 8.249], [1.92, 2.719, 10.015], [6.379, 4.591, 11.439], [0.53, 5.609, 13.578], [6.957, 10.021, 12.19], [5.368, 9.921, 8.079], [7.288, 3.549, 10.583], [6.54, 0.641, 10.048], [1.771, 3.758, 18.862], [0.792, 3.009, 8.899], [7.914, 2.068, 6.625], [8.447, 5.785, 8.758], [2.76, 0.124, 5.885], [0.438, 2.083, 6.114], [7.687, 6.61, 9.968], [2.792, 8.955, 5.471], [3.106, 3.638, 12.248], [8.84, 7.65, 10.295], [3.577, 6.369, 15.359], [10.042, 8.23, 12.669], [0.982, 8.346, 10.455], [0.823, 3.657, 5.73], [3.056, 9.049, 13.707], [4.112, 1.521, 11.05], [7.614, 4.931, 16.868], [8.554, 1.681, 11.608], [2.755, 2.301, 11.353], [3.788, 9.513, 8.272], [1.086, 4.467, 8.18], [6.609, 2.054, 5.62], [2.963, 7.455, 6.302], [6.125, 7.022, 9.469], [4.731, 3.863, 5.995], [5.771, 4.168, 12.88], [4.727, 6.112, 9.601], [4.02, 1.155, 5.466], [4.222, 3.92, 13.377], [4.936, 6.758, 16.096], [4.334, 9.977, 13.773], [8.201, 5.135, 7.301], [9.337, 1.757, 5.872], [6.716, 5.608, 6.732], [4.394, 2.506, 14.216], [8.079, 3.522, 7.329], [2.84, 0.066, 7.504], [6.01, 0.874, 8.494], [5.017, 4.944, 10.656], [5.057, 2.26, 6.152], [9.622, 5.495, 6.531], [7.878, 0.28, 11.138], [8.84, 3.087, 10.87], [3.342, 8.028, 7.779], [1.396, 0.926, 5.424], [5.08, 5.308, 6.72], [2.586, 8.229, 10.619], [10.1, 4.347, 13.34], [7.493, 1.018, 7.816], [1.814, 1.317, 12.287], [7.334, 5.907, 11.406], [1.676, 6.366, 6.319], [3.391, 6.891, 10.142], [8.895, 4.877, 15.809], [9.803, 2.957, 9.578], [4.261, 6.503, 5.921], [3.443, 9.46, 9.864], [3.142, 8.887, 16.86], [0.707, 5.04, 6.668], [9.919, 8.549, 11.116], [0.707, 1.94, 7.696], [8.694, 4.513, 14.248], [5.08, 1.998, 7.765], [9.259, 10.003, 10.707], [9.446, 5.23, 25.034], [5.896, 10.76, 22.864], [0.626, 3.025, 20.846], [4.195, 2.643, 26.139], [7.695, 2.644, 26.141], [0.665, 8.524, 21.161], [5.944, 6.592, 26.514], [2.476, 9.425, 21.318], [2.44, 10.786, 22.873], [5.961, 8.012, 22.67], [7.658, 10.744, 20.96], [9.29, 9.377, 21.193], [0.691, 9.366, 24.758], [9.447, 3.787, 26.563], [4.194, 9.365, 24.755], [1.081, 0.664, 20.666], [5.678, 8.922, 19.041], [4.198, 6.644, 24.555], [2.41, 2.79, 22.607], [3.735, 5.086, 14.376], [7.689, 9.364, 24.756], [9.439, 10.478, 25.041], [7.692, 6.645, 24.555], [9.44, 1.344, 26.513], [2.442, 5.481, 22.917], [0.668, 6.96, 22.496], [5.942, 10.482, 25.044], [7.699, 4.115, 24.747], [2.444, 3.785, 26.557], [0.681, 1.673, 22.465], [4.15, 3.086, 20.86], [5.831, 4.35, 21.168], [9.49, 5.496, 22.927], [0.695, 6.646, 24.554], [5.947, 5.232, 25.032], [5.943, 1.347, 26.52], [0.691, 7.889, 26.144], [9.558, 10.751, 22.793], [4.193, 7.89, 26.144], [3.744, 6.732, 18.682], [9.439, 9.033, 26.568], [5.891, 5.473, 22.896], [9.448, 4.395, 21.218], [10.417, 1.602, 18.095], [7.66, 6.907, 22.497], [0.693, 2.642, 26.138], [2.442, 6.59, 26.51], [4.197, 4.114, 24.745], [2.443, 1.343, 26.511], [0.691, 1.395, 24.554], [9.379, 4.581, 19.014], [7.65, 1.563, 22.425], [7.689, 7.889, 26.145], [7.616, 3.18, 20.373], [2.47, 4.317, 21.243], [2.442, 10.477, 25.039], [5.941, 9.356, 21.068], [4.179, 6.911, 22.51], [2.426, 7.999, 22.81], [0.702, 5.545, 21.021], [1.989, 1.606, 15.403], [9.366, 8.006, 22.735], [4.2, 1.395, 24.556], [2.442, 9.032, 26.566], [4.229, 1.626, 22.333], [4.137, 5.549, 21.012], [7.69, 1.395, 24.557], [0.695, 4.115, 24.743], [5.94, 9.036, 26.573], [2.446, 5.229, 25.032], [9.443, 6.592, 26.512], [5.945, 3.789, 26.558], [2.683, 1.275, 18.516], [7.677, 3.957, 18.578], [6.144, 4.923, 19.061], [2.458, 9.094, 19.264], [0.314, 2.93, 13.759], [4.176, 10.236, 18.322], [0.408, 7.514, 14.427], [5.851, 6.928, 17.948], [7.687, 8.209, 20.873], [6.033, 2.768, 22.461], [4.252, 10.805, 20.77], [1.029, 1.18, 14.04], [9.94, 0.598, 14.66], [9.654, 9.397, 19.157], [1.611, 9.725, 14.001], [9.577, 4.149, 11.825], [7.585, 2.352, 17.874], [8.201, 10.246, 16.907], [3.128, 8.6, 12.099], [0.785, 6.979, 18.414], [5.434, 2.147, 15.717], [5.049, 0.673, 16.649], [7.708, 5.492, 21.107], [7.918, 7.539, 17.628], [4.142, 8.322, 21.096], [8.989, 1.638, 16.247], [0.673, 5.076, 17.479], [9.317, 2.778, 22.478], [7.161, 2.132, 15.236], [10.464, 8.688, 16.351], [2.319, 6.188, 16.444], [2.886, 7.572, 14.422], [4.928, 10.255, 11.75], [9.804, 3.662, 16.463], [1.232, 1.989, 19.192], [9.846, 6.16, 16.004], [5.153, 3.493, 16.758], [9.115, 8.862, 17.526], [2.422, 7.706, 18.033]]}, "run_times": ["melt and quench of 2 cells with the learned potential PET-MAD, 64 runs (183 atoms): 2,363 to 5,221 s each on 4 vCPUs (AMD EPYC, Intel Xeon).", "r²SCAN relaxation in VASP, 128 runs (183 atoms): 1,918 to 6,652 s each on 16 vCPUs (AMD EPYC, Intel Xeon).", "HSE06 single point in VASP, 4 runs (183 atoms): 1,917 to 3,871 s each on 16 vCPUs (AMD EPYC)."]}